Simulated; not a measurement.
{"material": "amorphous Ta₈₉La₁₁ oxide", "nominal_atomic_percent": {"La": 3.24, "O": 70.5, "Ta": 26.25}, "how_its_cells_were_made": "The learned potential PET-MAD-S 1.6 cooled 6 melts of about 102 atoms (starting temperature 4200 to 4500 K) at 93 to 99 K/ps, with its pressure corrected to DFT's, to 45% of their starting temperature, and then to 300 K in a few ps. VASP, in r²SCAN+rVV10 without spin, then relaxed each glass's atoms and volume at 0 K. Springs kept the hot anions from pairing. So fast a quench leaves more disorder than a real glass has, and the composition may really crystallise or unmix.", "cell": "Number 6 of 6. One cell's values scatter about the glass's.", "atoms_in_the_cell": {"La": 4, "O": 71, "Ta": 26}, "structure": {"method": "A learned potential's quench, last relaxed in r²SCAN+rVV10 by our DFT code.", "cubic_cell_side_angstrom": 11.26, "positions_angstrom": {"La": [[1.25, 8.06, 0.59], [8.82, 4.68, 1.91], [7.32, 9.73, 7.98], [4.07, 7.56, 8.64]], "O": [[0.2, 8.25, 4.66], [0.77, 3.43, 3.52], [7.69, 9.25, 1.48], [2.93, 0.06, 10.04], [2.31, 8.73, 7.1], [7.85, 10.99, 10.19], [0.9, 9.02, 9.67], [6.54, 7.45, 7.85], [4.95, 9.63, 6.81], [3.32, 8.64, 10.56], [7.44, 10.2, 5.38], [10.59, 1.89, 5.74], [6.87, 1.66, 8.54], [1.09, 10.71, 5.23], [3.38, 3.8, 3.74], [10.34, 2.73, 1.59], [5.45, 9.54, 9.48], [8.0, 5.28, 8.7], [8.43, 6.39, 6.1], [4.56, 4.52, 0.73], [0.11, 0.76, 2.72], [7.85, 1.58, 6.26], [7.75, 8.15, 10.27], [8.54, 2.05, 3.83], [3.18, 5.42, 9.73], [5.67, 6.09, 9.98], [7.24, 3.93, 6.13], [3.62, 11.09, 4.36], [3.26, 7.42, 1.95], [6.44, 3.35, 10.63], [5.45, 0.71, 10.87], [0.04, 11.06, 7.65], [6.26, 11.02, 3.25], [9.62, 3.75, 7.32], [1.25, 2.39, 11.13], [2.68, 0.12, 7.21], [2.55, 1.5, 2.54], [4.48, 9.89, 1.4], [0.19, 4.1, 9.43], [5.31, 5.91, 6.13], [3.43, 3.0, 9.87], [8.97, 2.49, 9.94], [3.02, 8.48, 4.74], [4.72, 5.8, 3.64], [8.67, 8.13, 4.06], [2.02, 5.98, 4.34], [10.82, 5.98, 2.48], [1.82, 4.29, 1.29], [2.09, 1.73, 5.06], [1.46, 2.21, 7.88], [5.64, 4.13, 8.15], [2.03, 9.78, 2.52], [9.67, 4.36, 4.35], [9.4, 9.04, 6.74], [4.37, 3.4, 5.83], [7.29, 6.21, 1.0], [7.89, 1.62, 1.08], [11.13, 6.01, 5.63], [5.59, 1.37, 5.38], [0.89, 6.05, 10.92], [5.68, 8.42, 3.47], [8.76, 10.93, 3.33], [6.79, 4.24, 2.82], [0.11, 7.64, 7.25], [2.8, 6.12, 6.66], [9.2, 5.24, 10.78], [9.56, 9.45, 9.28], [5.05, 2.29, 2.87], [9.81, 11.05, 0.77], [4.49, 1.69, 7.84], [10.2, 8.35, 0.5]], "Ta": [[7.32, 0.61, 4.55], [7.54, 6.34, 10.48], [9.39, 1.05, 2.09], [1.07, 2.58, 1.72], [8.92, 9.51, 11.23], [3.95, 2.0, 4.37], [4.93, 4.3, 10.06], [7.33, 9.32, 3.31], [0.27, 5.15, 3.91], [4.35, 10.24, 10.79], [6.09, 2.51, 7.06], [1.69, 4.47, 10.59], [3.86, 8.79, 2.86], [3.81, 5.2, 5.19], [9.06, 3.09, 5.64], [9.58, 4.03, 9.24], [7.13, 1.45, 10.52], [3.37, 10.01, 6.08], [9.8, 7.69, 5.55], [2.95, 1.48, 8.8], [5.01, 4.23, 2.51], [1.66, 0.04, 3.51], [1.51, 7.38, 5.82], [0.85, 1.05, 6.46], [6.97, 5.8, 7.08], [11.1, 9.28, 8.26]]}}, "density": {"method": "The volume that VASP's r²SCAN+rVV10 gave after the learned potential's quench.", "known_error": "It was 4% from the measured density (root mean square) in 45 oxide glasses and dense films.", "g_per_cm3": 7.44}, "thermal_conductivity": {"method": "Calculated by the harmonic theory of Allen and Feldman, in r²SCAN+rVV10 without spin, by our plane-wave PAW DFT code. That relaxed the cell's atoms again at its volume, to 0.003 eV/Å, and found its force constants by perturbation theory, at 500 eV and Γ. They were interpolated to 4×4×4 wavevectors, with the long-ranged forces of the Born charges. A mode's diffusivity sums its couplings to the others by the heat flux, and we gave that sum's delta function a Gaussian's standard deviation of 1.1 meV, which is four spacings of the lower half of the modes. The modes have Bose–Einstein statistics, and the structure is frozen at every temperature. Anharmonicity, the long free paths of sound waves, any electrons' heat and a film's interfaces are left out.", "known_error": "It usually reads low, and it failed its check on films. For about 55 bulk oxide glasses at room temperature, it gave a median 0.8 of the measured value, and 0.65 to 1.1 for eight in ten. About a quarter of those were measured as diffusivities, which we multiplied by our own heat capacities. For 19 oxide and nitride films the median was 0.8 too, but that range was 0.5 to 1.6, and it predicted the changes between one laboratory's films no better than assuming none. In–Zn and In–Ga–Zn oxides read 0.45 to 0.75, and no oxide of Hf or Zr could be checked. Other temperatures are nearly unchecked, and the cold values can be much lower still, as Si₃N₄'s was at 100 K.", "at_300_k_w_per_m_k": 0.643, "along_x_y_and_z_at_300_k_w_per_m_k": [0.728, 0.562, 0.638], "by_temperature_w_per_m_k": {"100 K": 0.341, "150 K": 0.453, "200 K": 0.536, "250 K": 0.597, "300 K": 0.643, "400 K": 0.703, "500 K": 0.738, "600 K": 0.76}}, "dielectric_response": {"method": "Perturbation theory in r²SCAN+rVV10 by our DFT code, on a shifted 2×2×2 mesh, with the ions' part from the harmonic modes at Γ. One soft mode can dominate that part in a cell.", "known_error": "These weren't themselves checked against measurements. In 356 oxide cells both constants were a median 2% above those of a method in VASP, whose static constant erred by about 25% against measured oxides. That one was 1.6 to 1.8 times too high for five of nine films with much La or Zr, and only 0.4 to 0.6 of the four highest measured constants, those of Nb₂O₅, SrTa₂O₆, LaLuO₃ and a bismuth borate.", "electronic_dielectric_constant": 4.18, "static_dielectric_constant": 18.7, "mean_born_charges_e": {"La": 4.65, "O": -2.4, "Ta": 5.83}}, "run_times": ["r²SCAN+rVV10 relaxation, perturbation theory with a field and Allen–Feldman sums in our DFT code (101 atoms): 655 s on 16 vCPUs (AMD EPYC)."]}